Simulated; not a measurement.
{"formula": "Sc3RhC4", "space_group": "Immm", "property": "optical response and colour of a metal", "method": {"name": "r²SCAN", "program": "dft", "known_error": "In our tests on 21 metals, its reflectance near 633 nm missed the measured one by 4 percentage points in the median, but by 19 to 28 in copper, TiN and AuAl₂, and in an earlier test by 38 in VN."}, "notes": ["The spectrum is that of independent particles, without local fields or spin–orbit coupling. The free electrons' damping isn't calculated, but taken as 0.1 eV. The transitions between bands are smeared by 0.1 eV, and their lifetimes, which would smooth peaks and dips, are left out.", "A reflectance is a flat surface's at normal incidence, and the colour is that of its mirror reflection in daylight. They and ε are means over polarisations. The film is free-standing and has that mean ε, and the sunlight is AM1.5G. The sphere is far smaller than the wavelength, and a value for a range is a mean over photon energy.", "The lowest plasmon is taken as the first energy at which ε₁ rises through zero with an ε₂ under 2, or under 5 if that zero is sharp. The strongest peak of energy loss can lie far higher. Over 8 eV ε₁ often grazes zero, so the plasmon can be many eV wide, and another zero could have counted. Its energy hasn't been tested against measurement.", "The remaining notes are on the crystal's structure and ground state.", "A measured crystal that otherwise matches it is reported with a distortion to a lower symmetry, which the calculated one lacks."], "values": {"unscreened_plasma_energy_of_free_electrons_eV": 3.52, "least_unscreened_plasma_energy_over_polarisations_eV": 1.47, "polarisation_of_plasmon_and_onset": "along a", "lowest_plasmon_eV": 12.76, "interband_onset_eV": null, "reflectance_percent": {"450 nm": 41, "550 nm": 44, "633 nm": 42, "650 nm": 42}, "permittivity_at_633_nm": {"ε1": 9.7, "ε2": 17}, "interband_ε2": {"0.5 eV": 6.6, "0.75 eV": 6.9, "1 eV": 12, "1.25 eV": 14, "1.5 eV": 14, "2 eV": 18, "3 eV": 12, "5 eV": 9.0}, "colour_CIELAB": {"L*": 72, "a*": -1, "b*": 3, "C*": 3}, "sunlight_absorbed_by_an_opaque_piece_percent": 55, "daylight_through_a_10_nm_film_percent": 28, "width_of_hyperbolic_range_eV": 0.51, "absorption_of_a_small_sphere_in_water_um2_per_um3": {"400 to 700 nm": 13, "700 to 1350 nm": 7.1}, "mean_interband_ε2_from_800_to_2500_nm": 11}, "structure": {"cell": {"a": 3.393, "b": 4.473, "c": 12.209}, "sites": [["Sc", "2a", 0, 0, 0], ["Sc", "4j", 0.5, 0, 0.3108], ["Rh", "2c", 0.5, 0.5, 0], ["C", "8l", 0, 0.3394, 0.3713]], "relaxed_in": "r²SCAN", "starting_structure": "a calculated one from the Materials Project"}, "ground_state": {"method": "r²SCAN", "program": "dft", "energy_above_hull_meV_per_atom": 0, "magnetic_order": "none"}, "notes_on_the_results": {"notes": ["The free electrons' plasma energy is 3.52 eV (4.2 along a, 4.2 along b and 1.5 along c). The plasmon is given for light polarised along a, where the crystal conducts best. That polarisation's ε₁ first rises through zero at 1.18 eV, but with an ε₂ of 6.9 that is too damped to count as a plasmon. The lowest zero that is sharp, or has little loss, is the plasmon at 12.76 eV.", "Up to 8 eV, the mean ε₂ of the transitions between bands has a local peak of 19 at 2.1 eV. For light polarised along a, the ε₂ of the transitions between bands is already over 1 at 0.3 eV, the lowest energy that is looked at, so no onset is given. A clear window, in which it stays under 1 just above the plasmon, is looked for only where the plasmon lies under 5 eV.", "At 633 nm, by axis, ε is 4.3 + 8.6i along a, 16 + 33i along b and 8.7 + 9.8i along c. Depending on the polarisation, it reflects 34% along a, 57% along b and 36% along c, a contrast of 24 points by the unrounded values.", "The absorption of a small sphere of it in water has no strong, clear peak between 0.5 and 5 eV, but rises to 45 μm² per μm³ by 5 eV. The sphere's plasmon needs ε₁ near −3.5 and a small ε₂.", "From 0.39 eV to 0.90 eV the crystal is hyperbolic: ε₁ is negative for one polarisation and positive for another, and in both larger in size than ε₂. The loss matters least at 0.75 eV, where ε is −16 + 7.4i along a, −9.0 + 12i along b and 22 + 10i along c. Its lower end is set by the positive ε₁, where ε is 11 + 11i along c. Its upper end is set by the negative ε₁, where ε is −6.6 + 7.0i along a."]}, "run_times": {"this_property": ["r²SCAN single point with independent-particle optics (8 atoms, 800 k-points, 51 empty bands): 11 min on 4 vCPUs (AMD EPYC)."]}}